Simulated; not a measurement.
{"formula": "Hf2FeAg", "space_group": "P4/mmm", "property": "altermagnetism and spin splitting", "method": {"name": "r²SCAN", "program": "dft", "known_error": "Its classing of a given order agreed with a second analysis for all 137 antiferromagnets in our tests, so it is as sure as the calculated order and structure."}, "notes": ["The values leave out spin–orbit coupling.", "The remaining notes are on the crystal's structure and ground state.", "r²SCAN puts the magnetic metals Cr, Fe and Co too low in energy beside many of their compounds, so one that has been made can seem unstable, most of all where that element is among its competing phases.", "r²SCAN can give a metal moments that are too large, or that the real one lacks, and can choose the wrong order."], "structure": {"cell": {"a": 3.193, "c": 6.977}, "sites": [["Hf", "2g", 0, 0, 0.2196], ["Fe", "1c", 0.5, 0.5, 0], ["Ag", "1d", 0.5, 0.5, 0.5]], "relaxed_in": "r²SCAN", "starting_structure": "a calculated one from the Alexandria database"}, "values": {"is_altermagnet": false, "largest_spin_moment_within_a_sphere_μB": 1.71}, "ground_state": {"method": "r²SCAN", "program": "dft", "energy_above_hull_meV_per_atom": 100, "magnetic_order": "antiferromagnetic"}, "notes_on_the_results": {"notes": ["In the calculated order, spins are parallel out to 6.39 Å, and opposed in all of the Fe–Fe pairs at 6.98 Å and in none at 7.14 Å. The real crystal's pattern can be another.", "It isn't an altermagnet, since a translation takes one spin's atoms to the other's, which makes the two spins' bands the same at every k-point. None of the orders that were searched is one."]}}